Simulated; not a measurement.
{"formula": "CsSb", "space_group": "P2_12_12_1", "property": "piezoelectric response", "method": {"name": "r²SCAN+rVV10, from the Berry phases and stresses of strained cells, the Born charges and the vibrations at Γ, at 0 K, with the response to a field in r²SCAN", "program": "dft", "known_error": "In our tests of r²SCAN on three crystals like wurtzite, d₃₃ was 2 to 20% from the measured one, and a soft crystal's coefficients, or those whose electrons' and atoms' parts largely cancel, can be much further off."}, "notes": ["The coefficients are the independent ones of one domain, in Voigt's notation, with x along a and y in the plane of a and b. e is for a held strain, and d for a free crystal. Both change sign in the inverted crystal.", "The values leave out spin–orbit coupling.", "The remaining notes are on the crystal's structure and ground state.", "Without spin–orbit coupling, a narrow gap in r²SCAN+rVV10 of a compound of Sb, Te, Hg or Tl can be too wide as well as too narrow."], "caution": "Some of these results are doubtful; see the notes after them.", "values": {"largest_longitudinal_e_C_per_m2": 0.08, "largest_longitudinal_d_pC_per_N": 5.2, "largest_shear_d_pC_per_N": 19.6, "size_of_hydrostatic_d_pC_per_N": 0.0, "largest_longitudinal_g_mV_m_per_N": 58.9, "largest_thickness_coupling_k2_percent": 0.4, "largest_shear_thickness_coupling_k2_percent": 2.0, "largest_clamped_film_e31f_C_per_m2": 0.17, "largest_harvesting_figure_GPa": 0.37, "e_C_per_m2": {"e14": 0.05, "e25": 0.17, "e36": -0.01}, "d_pC_per_N": {"d14": 10.6, "d25": 19.6, "d36": -3.4}, "elastic_constants_GPa": {"C11": 26.5, "C12": 8.6, "C13": 8.9, "C22": 19.9, "C23": 12.2, "C33": 21.6, "C44": 5.0, "C55": 8.6, "C66": 2.5}}, "structure": {"cell": {"a": 7.356, "b": 7.591, "c": 13.254}, "sites": [["Cs", "4a", 0.0921, 0.106, 0.4154], ["Cs", "4a", 0.1757, 0.3264, 0.7782], ["Sb", "4a", 0.091, 0.564, 0.528], ["Sb", "4a", 0.1783, 0.1744, 0.1159]], "relaxed_in": "r²SCAN+rVV10", "starting_structure": "a measured one from the Crystallography Open Database"}, "ground_state": {"method": "r²SCAN+rVV10", "program": "dft", "energy_above_hull_meV_per_atom": 0, "magnetic_order": "none"}, "notes_on_the_results": {"notes": ["The longitudinal e is largest in size along (x, y, z) = (0.58, 0.58, 0.58), at +0.08 C/m². Of that, −0.01 comes from the electrons with the atoms held, and +0.09 from the atoms' shifts.", "A plate's most nearly longitudinal thickness vibration has a coupling k² of up to 0.4%, with the plate's normal along (x, y, z) = (0.56, 0.64, 0.53). Along it, the static permittivity with the cell held is 9.8, and the stiffness against stretching is 21 GPa. A shear thickness vibration's k² is up to 2.0%, with the normal along (x, y, z) = (0.62, 0.78, 0.00). Its motion is along (x, y, z) = (0.00, 0.00, 1.00), with an e of 0.11 C/m² in size and a stiffness at zero field of 6.4 GPa. The static permittivity along that normal is 10.3.", "In a film that its substrate holds in the plane, the transverse coefficient e₃₁,f, which is the charge on its faces for a stretch in the plane, is up to 0.17 C/m² in size, with the film's normal along b. With that normal, e₃₁,f is −0.17 C/m² for a stretch along (x, y, z) = (0.71, 0.00, −0.71), against +0.17 for one across that. Of the −0.17, −0.09 comes from the electrons with the atoms held, and −0.08 from the atoms' shifts, to which the vibration at 70 cm⁻¹ (51% Cs and 49% Sb, by kinetic energy) gives −0.09. The harvesting figure e₃₁,f²/ε is up to 0.37 GPa, with the normal along b, where the film's relative permittivity is 8.7.", "In size, the largest longitudinal d is 5.2 pC/N, along (x, y, z) = (0.58, 0.58, 0.58). The largest voltage coefficient g of a plate with electrodes on its faces, which is d over the free crystal's permittivity, both along its normal, is 58.9 mV m/N, along (x, y, z) = (0.52, 0.59, 0.61). The largest shear coefficient of any cut is 19.6 pC/N in size, with the field along b, and the shear in the plane normal to the field. The crystal isn't polar, so an equal pressure on all sides gives no polarisation.", "The lowest vibration at Γ, at 20 cm⁻¹, is too near zero to tell whether the crystal would distort."]}, "run_times": {"this_property": ["r²SCAN+rVV10 finite-difference Γ-point phonons with their ground state (16 atoms, 36 k-points): 6.0 min on 16 vCPUs (Intel Xeon).", "r²SCAN DFPT permittivity and Born charges with their ground state (16 atoms, 36 k-points, 144-point k-mesh for the density and further k-points of its own for the field's response): 6.0 min on 16 vCPUs (Intel Xeon).", "r²SCAN+rVV10 single point with Berry-phase polarisation, 7 runs (16 atoms, 144 k-points): 41 to 88 s each on 16 vCPUs (Intel Xeon), summing to 7.4 min.", "Together these used 5.2 vCPU-hours."]}}